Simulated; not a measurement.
{"formula": "FrSb2", "space_group": "C2/m", "property": "Mössbauer parameters", "of": {"nucleus": "121Sb"}, "method": {"name": "r²SCAN+rVV10", "program": "dft", "known_error": "In our tests its isomer shifts missed 16 measured ones by 0.5 mm/s on average, and its quadrupole couplings missed 83 measured ones of various elements, three of them Sb's, by 10% in the median."}, "notes": ["The parameters are for atoms at rest. Velocities are for the γ ray of 37.13 keV. The coupling is eQVzz, for the ground level's tabulated quadrupole moment Q of −543 mb (Stone, IAEA, INDC(NDS)-0833, 2021). A site's number counts its element's sites in the structure's order.", "The isomer shift is against InSb, from the density at the nucleus by a straight line that is fitted to the measured shifts of 16 sites. In our tests that line put InSb itself at +0.47 mm/s, and not at zero. How well it ranks similar crystals hasn't been tested.", "Spin–orbit coupling is left out, which can move the gradients at and beside Sb. In our tests it moved some heavy elements' by next to nothing, and Bi's in Bi₂Se₃ by over half.", "The remaining notes are on the crystal's structure and ground state.", "Nearly all the compounds of Fr from which the hull is built are copies of like elements' compounds, so a missing competing phase is likelier than usual.", "Without spin–orbit coupling, a narrow gap in r²SCAN+rVV10 of a compound of Sb, Te, Hg or Tl can be too wide as well as too narrow."], "structure": {"cell": {"a": 14.881, "b": 4.197, "c": 8.876, "beta": 105.97}, "sites": [["Fr", "4i", 0.1656, 0, 0.2016], ["Sb", "4i", 0.0909, 0, 0.609], ["Sb", "4i", 0.4357, 0, 0.1927]], "relaxed_in": "r²SCAN+rVV10", "starting_structure": "a guess, made by putting other elements into another crystal's structure, with its cell estimated from like compounds, by learned potentials and a fit to DFT's volumes"}, "values": {"sites": {"Sb1": {"isomer_shift_mm_per_s": -1.39, "quadrupole_coupling_mm_per_s": 7.61, "Vzz_1e21_V_per_m2": -17.4, "asymmetry": 0.05, "Vzz_axis": "at 60° to its shortest bond (to Sb)"}, "Sb2": {"isomer_shift_mm_per_s": -0.93, "quadrupole_coupling_mm_per_s": 20.84, "Vzz_1e21_V_per_m2": -47.5, "asymmetry": 0.34, "Vzz_axis": "at 89° to its shortest bond (to Sb)"}}, "mean_isomer_shift_mm_per_s": -1.16}, "ground_state": {"method": "r²SCAN+rVV10", "program": "dft", "energy_above_hull_meV_per_atom": 0, "magnetic_order": "none"}, "notes_on_the_results": {"notes": ["By Löwdin's projections, Sb1's valence shell holds 1.74 s and 3.31 p electrons, of which the p orbital along the axis of Vzz holds 1.30 electrons, and the two across it 1.01 each on average; Sb2's valence shell holds 1.77 s and 3.75 p electrons, of which the p orbital along the axis of Vzz holds 1.70 electrons, and the two across it 1.03 each on average. These counts move charge from anions to cations, so they compare only between sites with like neighbours, and to about 0.03 electron. In our tests such counts followed large changes of a gradient, but not always those of about 10%. In a few test crystals an s electron was worth about −19 mm/s of shift, and a p electron +1."]}, "run_times": {"this_property": ["r²SCAN+rVV10 single point with electric field gradients (6 atoms, 144 k-points): 29 s on 4 vCPUs (AMD EPYC).", "r²SCAN+rVV10 single point (6 atoms, 144 k-points): 56 s on 4 vCPUs (Intel Xeon).", "Together these used 5.7 vCPU-minutes."]}}